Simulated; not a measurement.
{"material": "amorphous SiO₂/largely crystalline HfO₂ with an oxide layer of 75% Ba and 25% Eu", "family": "dipole layers between amorphous silica and largely crystalline hafnia", "design": {"dopant": "Eu", "codopant": "Ba", "share": 75}, "added_cations_1e14_per_cm2": {"Ba": 5.44, "Eu": 1.81}, "method": "Learned potentials made this structure. NEP89 quenched the two films, and PET-MAD relaxed them, and then, with every mass set to 25 u, melted the middle of the stack at 5000 K, held it at 3200 K for 4.5 ps, cooled it to 1400 K in 9 ps and then to 100 K, and relaxed it. r²SCAN in VASP at 420 eV (PAW, Γ point, dipole correction) then relaxed it for up to 12 steps, towards 0.12 eV/Å. Atoms tagged 0 stayed where the potentials put them, and those tagged 2 moved as one body. A threshold shift is the vacuum step of a blank, which is the same stack with a layer of HfO₂, less this stack's. The learned potential is poor for open 4f shells, so it melted Y in place of Eu, and only the DFT relaxation tells the two apart. There Eu is trivalent, with its 4f electrons held in the core, so their levels are left out of the gap. Our DFT code has no PAW file of Eu, Gd or Yb with 4f in the core, so VASP calculated these cells. The undoped ones are our DFT code's.", "check_against_measurements": "This method missed its check: for six elements, differences between mean shifts were 0.32 V off, where 0.25 was allowed and predicting no change gives 0.44. That supports a large change's direction, and not its size. The other quantities are unchecked. No measured shift was compared for Ba. No measured shift was compared for Eu.", "limits": "There is no silicon channel, gate metal or fixed charge, and the layer was put at the interface by hand. The potentials have no explicit long-range electrostatics. PET-MAD's energies favour large dipoles more than r²SCAN's do, so it probably exaggerates differences between layers. The slab's free faces can set its gap. The melt's height is fixed by an assumed volume for each oxide, which the added thickness mostly repeats.", "note": "This is one small glass. Its step scatters from glass to glass by 0.6 to 1.2 V, depending on the layer, so only the mean of many is a prediction. A state's shares are of its weight inside VASP's PAW spheres, and another division would give other shares.", "zero_of_the_shifts": "The blank only adds HfO₂ to HfO₂, which should shift nothing, yet its vacuum step lies 0.26 ± 0.05 V from that of the stack with no layer, for an unknown cause. So the zero of these shifts is unsure by about that much, and those from the blank were mostly more negative than the measured ones.", "threshold_shift_of_all_cells_V": {"mean": -1.198, "standard_error": 0.086, "cells": 127, "mean_from_the_stack_with_no_layer": -0.934}, "r2SCAN": {"vacuum_step_hafnia_less_silica_eV": 1.167, "slab_gap_eV": 2.634, "highest_filled_state_shares": {"O": 0.88, "Si": 0.0, "Hf": 0.02, "Ba": 0.04, "Eu": 0.06}, "lowest_empty_state_shares": {"O": 0.61, "Si": 0.34, "Hf": 0.0, "Ba": 0.04, "Eu": 0.0}, "threshold_shift_V": -2.992, "largest_force_left_eV_per_angstrom": 0.206, "dopants": {"Ba": {"effective_coordination_number": 4.33, "oxygen_bond_angstrom": 2.611, "share_of_its_oxygens_on_Si": 0.24, "share_of_its_oxygens_on_Hf": 0.71}, "Eu": {"effective_coordination_number": 6.06, "oxygen_bond_angstrom": 2.352, "share_of_its_oxygens_on_Si": 0.08, "share_of_its_oxygens_on_Hf": 0.83}}, "Si_O_Si_bridges": 46, "oxygens_on_one_Si": 4, "O_O_bonds": 0}, "structure_from_the_learned_potentials": {"cell_angstrom": [10.5, 10.5, 30.0], "elements": "O Si O O O O O O Si Si O O O Si O O O Si O O Si O O O Si Si O Si Si Si Si O O O O O O Si Si O Si O Si O O O O O Si Si O O O Si O O O Si O O Si O Si O O Si Si O O O O O Hf O O O Hf O O O O O O O O O Hf O Hf O O O O O O O Hf O O O O O Hf O Hf O O O Hf O Hf Hf Hf O O O Hf O Hf Hf O O O Hf Hf O Hf O Hf O O Hf O O O Hf O Hf Hf Hf O Hf O O O O O Ba Eu O Ba Eu Ba Ba Ba O O O O O Ba", "tags": "11000011000111110101000110110001100010001001010111000100100101010110100021211122221122221212212211122111121222221212111121122122212211111212211111111111111111111", "positions_angstrom": [[9.843, 4.005, 12.238], [0.684, 1.337, 9.469], [7.84, 9.416, 5.877], [8.157, 5.403, 7.666], [1.144, 0.239, 6.124], [3.814, 4.537, 5.864], [6.709, 8.725, 10.435], [6.848, 0.921, 9.896], [5.002, 1.686, 6.4], [2.759, 5.348, 6.827], [5.724, 2.92, 5.654], [5.238, 1.613, 12.392], [4.662, 10.241, 10.43], [4.68, 0.107, 12.045], [7.329, 4.735, 11.913], [6.048, 6.961, 12.352], [7.448, 3.324, 9.175], [8.725, 5.086, 12.776], [1.737, 1.59, 8.246], [2.905, 2.493, 11.77], [8.158, 5.497, 6.039], [0.932, 2.723, 5.926], [3.029, 6.828, 6.246], [9.446, 4.966, 9.929], [9.592, 8.106, 12.018], [9.995, 9.21, 8.93], [9.828, 8.462, 10.369], [0.153, 4.256, 10.816], [6.322, 9.556, 6.443], [4.019, 7.942, 6.861], [8.679, 4.283, 8.717], [5.326, 5.753, 10.214], [9.16, 6.553, 12.259], [1.177, 5.092, 6.726], [6.14, 9.698, 8.061], [0.122, 8.522, 5.881], [0.869, 1.317, 13.112], [4.744, 5.787, 8.723], [5.435, 4.437, 6.108], [9.903, 0.354, 8.979], [5.906, 5.446, 11.715], [5.652, 0.36, 5.783], [0.051, 3.935, 6.504], [4.811, 4.382, 12.372], [9.838, 3.474, 7.898], [5.078, 2.971, 10.217], [8.956, 8.503, 7.917], [1.507, 0.495, 10.608], [1.997, 1.113, 12.052], [6.218, 2.307, 9.277], [4.578, 7.365, 8.298], [5.369, 8.294, 6.029], [9.338, 4.465, 5.55], [6.676, 8.45, 12.046], [8.583, 6.984, 5.639], [2.973, 9.179, 6.771], [0.276, 2.701, 10.238], [1.333, 9.26, 6.728], [5.412, 1.902, 7.945], [1.398, 5.202, 10.929], [9.041, 8.372, 6.295], [5.637, 9.5, 12.758], [1.845, 1.586, 6.626], [8.18, 8.844, 12.519], [5.596, 4.886, 7.67], [4.459, 2.907, 11.709], [6.095, 9.993, 9.631], [3.397, 1.702, 6.217], [3.154, 10.499, 12.565], [3.217, 5.222, 8.41], [0.969, 8.95, 8.284], [6.674, 5.241, 5.409], [6.471, 7.701, 24.164], [1.371, 0.564, 18.625], [10.427, 5.962, 24.538], [9.284, 6.095, 20.844], [0.349, 8.214, 17.03], [6.452, 9.655, 20.495], [2.369, 9.459, 24.585], [5.174, 9.45, 24.534], [2.688, 4.203, 22.761], [10.468, 4.214, 22.574], [3.922, 9.439, 20.947], [0.354, 6.372, 16.362], [2.37, 5.953, 24.579], [7.943, 0.704, 22.773], [6.469, 0.702, 24.161], [7.615, 9.455, 24.591], [8.099, 2.735, 19.404], [10.474, 0.705, 22.577], [7.863, 5.516, 17.11], [10.42, 2.466, 24.528], [2.693, 0.704, 22.77], [1.348, 2.374, 20.529], [5.224, 7.695, 22.576], [7.946, 7.708, 22.78], [2.603, 9.46, 19.043], [9.451, 4.239, 18.835], [4.161, 8.083, 18.733], [5.217, 4.2, 22.568], [2.363, 2.458, 24.58], [9.366, 2.479, 20.953], [5.137, 0.678, 20.506], [9.286, 9.407, 20.919], [0.467, 4.178, 20.286], [10.476, 7.72, 22.585], [9.391, 7.817, 18.682], [7.94, 4.21, 22.768], [3.808, 5.952, 23.051], [7.611, 2.455, 24.579], [9.058, 5.958, 23.064], [1.22, 4.207, 24.158], [5.186, 7.834, 20.394], [5.223, 0.697, 22.573], [1.35, 7.836, 18.783], [5.173, 5.946, 24.53], [8.004, 9.308, 19.29], [9.826, 9.79, 16.324], [0.243, 7.606, 20.5], [8.205, 5.988, 18.974], [5.168, 2.453, 24.527], [7.54, 2.472, 17.537], [1.38, 5.937, 20.565], [1.226, 7.708, 24.168], [1.22, 0.707, 24.162], [4.437, 5.954, 20.804], [3.809, 9.454, 23.056], [7.616, 5.951, 24.589], [9.053, 2.459, 23.054], [7.041, 4.566, 19.812], [10.425, 9.466, 24.548], [3.804, 2.454, 23.05], [3.993, 2.44, 20.895], [4.464, 3.98, 18.572], [2.188, 9.086, 16.82], [8.455, 0.83, 16.675], [9.04, 0.758, 19.001], [6.466, 4.202, 24.156], [0.195, 0.722, 20.378], [9.062, 9.458, 23.068], [2.694, 7.706, 22.773], [5.201, 4.076, 20.392], [1.46, 4.024, 18.489], [7.156, 0.978, 15.217], [9.75, 2.258, 15.837], [1.308, 9.477, 20.656], [6.44, 2.18, 20.323], [8.795, 1.696, 13.351], [9.577, 4.526, 16.34], [7.183, 9.946, 17.616], [1.453, 0.872, 15.643], [2.839, 2.363, 18.627], [5.003, 10.175, 16.406], [5.724, 3.454, 16.221], [2.846, 5.968, 17.934], [8.522, 4.727, 14.307], [0.473, 8.448, 12.667], [3.63, 1.986, 16.508], [6.893, 7.445, 19.419], [4.131, 0.437, 18.806], [2.095, 7.555, 10.997]]}, "structure_after_r2SCAN": {"cell_angstrom": [10.5, 10.5, 30.0], "elements": "O Si O O O O O O Si Si O O O Si O O O Si O O Si O O O Si Si O Si Si Si Si O O O O O O Si Si O Si O Si O O O O O Si Si O O O Si O O O Si O O Si O Si O O Si Si O O O O O Hf O O O Hf O O O O O O O O O Hf O Hf O O O O O O O Hf O O O O O Hf O Hf O O O Hf O Hf Hf Hf O O O Hf O Hf Hf O O O Hf Hf O Hf O Hf O O Hf O O O Hf O Hf Hf Hf O Hf O O O O O Ba Eu O Ba Eu Ba Ba Ba O O O O O Ba", "tags": "11000011000111110101000110110001100010001001010111000100100101010110100021211122221122221212212211122111121222221212111121122122212211111212211111111111111111111", "positions_angstrom": [[9.85, 4.001, 12.202], [0.687, 1.334, 9.474], [7.84, 9.416, 5.877], [8.157, 5.403, 7.666], [1.144, 0.239, 6.124], [3.814, 4.537, 5.864], [6.682, 8.705, 10.432], [6.852, 0.909, 9.883], [5.002, 1.686, 6.4], [2.759, 5.348, 6.827], [5.724, 2.92, 5.654], [5.224, 1.593, 12.383], [4.652, 10.251, 10.419], [4.654, 0.092, 12.049], [7.326, 4.711, 11.83], [6.032, 6.926, 12.351], [7.448, 3.324, 9.175], [8.7, 5.04, 12.756], [1.737, 1.59, 8.246], [2.89, 2.478, 11.768], [8.158, 5.497, 6.039], [0.932, 2.723, 5.926], [3.029, 6.828, 6.246], [9.475, 4.973, 9.9], [9.553, 8.078, 12.023], [9.995, 9.21, 8.93], [9.816, 8.48, 10.375], [0.171, 4.257, 10.809], [6.322, 9.556, 6.443], [4.019, 7.942, 6.861], [8.679, 4.283, 8.717], [5.304, 5.734, 10.21], [9.123, 6.52, 12.227], [1.177, 5.092, 6.726], [6.14, 9.698, 8.061], [0.122, 8.522, 5.881], [0.791, 1.303, 13.04], [4.744, 5.787, 8.723], [5.435, 4.437, 6.108], [9.903, 0.354, 8.979], [5.901, 5.418, 11.707], [5.652, 0.36, 5.783], [0.051, 3.935, 6.504], [4.801, 4.364, 12.371], [9.838, 3.474, 7.898], [5.077, 2.962, 10.222], [8.956, 8.503, 7.917], [1.523, 0.483, 10.583], [1.969, 1.106, 12.045], [6.218, 2.301, 9.286], [4.578, 7.365, 8.298], [5.369, 8.294, 6.029], [9.338, 4.465, 5.55], [6.649, 8.42, 12.051], [8.583, 6.984, 5.639], [2.973, 9.179, 6.771], [0.299, 2.715, 10.203], [1.333, 9.26, 6.728], [5.412, 1.902, 7.945], [1.414, 5.215, 10.913], [9.041, 8.372, 6.295], [5.58, 9.451, 12.738], [1.845, 1.586, 6.626], [8.148, 8.816, 12.519], [5.596, 4.886, 7.67], [4.444, 2.89, 11.715], [6.085, 9.982, 9.64], [3.397, 1.702, 6.217], [3.12, 10.479, 12.55], [3.217, 5.222, 8.41], [0.969, 8.95, 8.284], [6.674, 5.241, 5.409], [6.244, 7.588, 24.007], [1.092, 0.4, 18.492], [10.2, 5.85, 24.38], [9.023, 5.994, 20.717], [0.103, 8.085, 16.92], [6.172, 9.545, 20.327], [2.142, 9.346, 24.427], [4.947, 9.337, 24.376], [2.461, 4.09, 22.603], [10.241, 4.101, 22.417], [3.654, 9.316, 20.795], [0.181, 6.27, 16.234], [2.143, 5.84, 24.421], [7.717, 0.591, 22.616], [6.243, 0.589, 24.003], [7.389, 9.342, 24.433], [7.838, 2.608, 19.264], [10.248, 0.593, 22.42], [7.657, 5.415, 17.016], [10.193, 2.353, 24.371], [2.466, 0.591, 22.612], [1.056, 2.269, 20.347], [4.998, 7.583, 22.418], [7.719, 7.596, 22.622], [2.339, 9.333, 18.945], [9.153, 4.149, 18.782], [3.897, 7.968, 18.598], [4.99, 4.087, 22.41], [2.137, 2.345, 24.422], [9.093, 2.359, 20.806], [4.857, 0.555, 20.365], [9.023, 9.296, 20.764], [0.168, 4.057, 20.167], [10.249, 7.607, 22.427], [9.129, 7.696, 18.563], [7.713, 4.097, 22.61], [3.581, 5.84, 22.894], [7.384, 2.342, 24.422], [8.831, 5.846, 22.906], [0.993, 4.094, 24.0], [4.923, 7.722, 20.252], [4.996, 0.584, 22.415], [1.088, 7.736, 18.664], [4.946, 5.833, 24.372], [7.735, 9.185, 19.164], [9.583, 9.647, 16.19], [-0.027, 7.498, 20.362], [7.924, 5.882, 18.88], [4.942, 2.341, 24.369], [7.474, 2.442, 17.342], [1.097, 5.797, 20.349], [0.999, 7.596, 24.01], [0.994, 0.594, 24.005], [4.187, 5.841, 20.646], [3.582, 9.341, 22.899], [7.389, 5.838, 24.431], [8.826, 2.346, 22.897], [6.767, 4.438, 19.674], [10.199, 9.354, 24.391], [3.577, 2.341, 22.892], [3.739, 2.327, 20.737], [4.2, 3.9, 18.432], [1.929, 8.928, 16.677], [8.24, 0.682, 16.561], [8.775, 0.637, 18.866], [6.239, 4.09, 23.998], [-0.079, 0.591, 20.234], [8.835, 9.346, 22.911], [2.467, 7.593, 22.615], [4.935, 3.964, 20.251], [1.057, 3.884, 18.208], [6.982, 0.878, 15.083], [9.592, 2.048, 15.681], [1.041, 9.362, 20.541], [6.126, 2.034, 20.014], [8.656, 1.74, 13.361], [9.489, 4.312, 16.429], [6.939, 9.856, 17.487], [1.257, 0.681, 15.566], [2.563, 2.258, 18.477], [4.749, 10.038, 16.331], [5.537, 3.385, 16.178], [2.562, 5.857, 17.827], [8.428, 4.6, 14.243], [0.429, 8.422, 12.692], [3.454, 1.852, 16.343], [6.618, 7.343, 19.274], [3.854, 0.294, 18.67], [2.105, 7.563, 11.147]]}, "run_times": ["melt and quench of 2 cells with the learned potential PET-MAD, 64 runs (161 atoms): 1,944 to 5,264 s each on 4 vCPUs (AMD EPYC, Intel Xeon).", "r²SCAN relaxation in VASP, 128 runs (161 atoms): 1,142 to 6,429 s each on 16 vCPUs (AMD EPYC, Intel Xeon).", "HSE06 single point in VASP, 4 runs (161 atoms): 1,401 to 2,580 s each on 16 vCPUs (AMD EPYC)."]}